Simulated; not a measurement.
{"formula": "Bi3CrSe6", "space_group": "P2_1/m", "property": "band gap and magnetic moments under pressure", "method": {"name": "r²SCAN+rVV10, from cells of slightly less and more volume with the shape and atoms relaxed, at 0 K", "program": "dft", "known_error": "In our tests of r²SCAN on nine mostly stiff crystals without moments, the gap's dE/d ln V was on average 1.0 eV from the measured one and its dE/dP 7 meV per GPa, though a soft crystal's error per GPa can be many times that, and those tests say nothing of a magnet's slopes."}, "notes": ["The remaining notes are on the crystal's structure and ground state.", "The ground state's band edges weren't searched for again with spin–orbit coupling, so its gap with that may be too wide. The ground state's two gaps alone don't show whether spin–orbit coupling has inverted the bands.", "Without spin–orbit coupling, the gap in r²SCAN+rVV10 of a compound of Pb, Bi or Po can be far wider than the real one, as it is in PbTe and Bi₂Te₃.", "With spin–orbit coupling a gap in r²SCAN+rVV10 is usually too narrow, unless the bands are inverted, so it needn't be nearer the real one than the gap without.", "r²SCAN+rVV10 can choose the wrong magnetic order, or give one to a crystal that really has none."], "caution": "Some of these results are doubtful; see the notes after them.", "values": {"gap_slope_with_pressure_meV_per_GPa": -18.0, "gap_slope_with_log_volume_eV": 0.64, "least_direct_gap_slope_with_log_volume_eV": -0.29, "log_moment_slope_with_log_volume": 0.24, "hydrostatic_bulk_modulus_GPa": 35.5}, "structure": {"cell": {"a": 10.077, "b": 3.984, "c": 14.087, "beta": 104.81}, "sites": [["Bi", "2e", 0.1132, 0.25, 0.1313], ["Bi", "2e", 0.3436, 0.25, 0.8986], ["Bi", "2e", 0.6464, 0.25, 0.4494], ["Cr", "2e", 0.0427, 0.25, 0.6171], ["Se", "2e", 0.114, 0.25, 0.4603], ["Se", "2e", 0.453, 0.25, 0.1024], ["Se", "2e", 0.5293, 0.25, 0.6384], ["Se", "2e", 0.7985, 0.25, 0.3046], ["Se", "2e", 0.8422, 0.25, 0.0332], ["Se", "2e", 0.8951, 0.25, 0.7379]], "relaxed_in": "r²SCAN+rVV10", "starting_structure": "a calculated one from the Alexandria database"}, "ground_state": {"method": "r²SCAN+rVV10", "program": "dft", "energy_above_hull_meV_per_atom": 51, "band_gap_eV": 0.53, "band_gap_with_spin_orbit_eV": 0.22, "magnetic_order": "antiferromagnetic", "kind_of_order_is_decided_in_this_method": false}, "notes_on_the_results": {"notes": ["With 2% less and more volume (steps of 0.02 in ln V), and the shape and atoms relaxed, in the same magnetic order, the pressure changes by +0.77 and −0.65 GPa, which is a bulk modulus of 35.5 GPa. Each 1% of volume changes a by 0.37%, b by 0.16% and c by 0.53%, and the angles too.", "The r²SCAN+rVV10 gap changes by −14 meV when squeezed and by +12 meV when stretched, so dE/d ln V is 0.64 eV and dE/dP is −18.0 meV per GPa.", "The least direct gap changes by +3 meV when squeezed and by −8 meV when stretched, so its dE/d ln V is −0.29 eV and its dE/dP is 8.1 meV per GPa. The two sides differ, so that slope is rough.", "The integral of the spin density's size, which is 0.38 μB per atom, changes by −0.49% when squeezed and by +0.48% when stretched, so d ln m/d ln V is 0.24.", "A slope of under 1 eV in the volume is within the method's error, so even its sign is unsure.", "Spin–orbit coupling more than halves the gap in r²SCAN+rVV10, so these values, which leave it out, may be far off.", "The remaining notes are on the crystal's structure and ground state.", "The magnetic order is undecided, since the lowest states are too close to rank with confidence.", "The gap depends on the order: in r²SCAN+rVV10 and on the same k-points, another state, with a net moment of 3.0 μB per formula unit, has a gap that is 0.09 eV narrower."]}, "run_times": {"this_property": ["r²SCAN+rVV10 relaxation in a fixed cell, 7 runs (40 atoms, 36 k-points, spin-polarised): from 59 s (4 steps) to 4.8 min (6 steps) on 16 vCPUs, summing to 22 min.", "r²SCAN+rVV10 single point with band energies, 3 runs (40 atoms, 36 k-points, bands at 28 k-points, spin-polarised): 43 s to 1.9 min each on 16 vCPUs, summing to 3.4 min.", "Together these used 6.8 vCPU-hours."]}}